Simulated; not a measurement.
{"material": "amorphous In₅₄Sn₃₂Ga₁₄ oxide", "nominal_atomic_percent": {"Ga": 5.26, "In": 20.3, "O": 62.41, "Sn": 12.03}, "how_its_cells_were_made": "The learned potential PET-MAD-S 1.6 cooled 6 melts of about 100 atoms (starting temperature 3600 to 4100 K) at 78 to 89 K/ps, with its pressure corrected to DFT's, to 45% of their starting temperature, and then to 300 K in a few ps. VASP, in r²SCAN+rVV10 without spin, then relaxed each glass's atoms and volume at 0 K. Springs kept the hot anions from pairing. So fast a quench leaves more disorder than a real glass has, and the composition may really crystallise or unmix.", "cell": "Number 3 of 6. One cell's values scatter about the glass's.", "atoms_in_the_cell": {"Ga": 5, "In": 21, "O": 63, "Sn": 12}, "structure": {"method": "A learned potential's quench, last relaxed in r²SCAN+rVV10 by our DFT code.", "cubic_cell_side_angstrom": 10.85, "positions_angstrom": {"Ga": [[4.92, 7.04, 5.56], [4.75, 10.26, 9.74], [2.59, 10.45, 1.48], [6.74, 3.87, 8.89], [3.45, 4.35, 8.83]], "In": [[2.36, 8.96, 4.58], [1.25, 4.42, 5.72], [2.88, 8.71, 7.73], [8.63, 5.57, 0.56], [9.68, 3.14, 3.31], [10.78, 6.68, 2.62], [5.31, 0.04, 3.08], [9.85, 3.19, 8.32], [2.2, 1.76, 4.27], [7.99, 9.44, 0.72], [10.7, 1.11, 0.73], [4.79, 7.81, 2.75], [5.61, 7.08, 8.88], [5.55, 5.13, 0.65], [2.96, 5.12, 2.79], [2.79, 7.05, 10.74], [0.26, 6.18, 8.63], [4.49, 3.68, 6.04], [4.06, 2.3, 0.97], [10.6, 0.14, 6.86], [7.98, 5.63, 6.18]], "O": [[7.03, 5.46, 10.0], [3.54, 0.15, 8.4], [0.3, 2.55, 10.13], [0.98, 10.24, 8.42], [2.25, 3.45, 1.49], [7.11, 7.17, 7.44], [4.24, 0.11, 0.49], [9.02, 1.27, 4.26], [6.31, 1.67, 7.23], [4.17, 8.51, 9.66], [7.12, 0.31, 10.57], [9.98, 7.72, 9.83], [2.96, 3.92, 4.47], [1.63, 7.74, 9.11], [8.92, 10.07, 8.26], [8.94, 7.28, 1.73], [3.8, 9.56, 6.01], [8.03, 4.14, 7.56], [2.79, 4.42, 7.11], [5.96, 10.2, 8.27], [9.08, 1.97, 1.6], [5.72, 3.09, 10.6], [3.54, 9.5, 2.91], [0.43, 6.01, 4.56], [1.64, 0.33, 10.76], [1.11, 0.02, 5.05], [9.85, 10.19, 0.11], [7.44, 4.09, 1.62], [8.07, 2.49, 9.54], [0.72, 0.38, 2.46], [9.67, 9.58, 5.58], [0.68, 1.93, 7.56], [8.68, 9.66, 2.84], [1.49, 6.05, 1.42], [10.02, 4.91, 10.02], [6.54, 6.33, 2.63], [9.73, 7.13, 7.25], [0.48, 2.9, 4.49], [1.83, 5.15, 9.71], [6.05, 1.64, 2.1], [4.07, 6.49, 1.42], [6.32, 9.13, 2.06], [4.81, 4.11, 2.36], [6.18, 0.17, 5.03], [0.39, 8.52, 3.64], [8.86, 1.48, 7.04], [5.19, 4.1, 7.99], [8.74, 7.0, 4.7], [5.86, 5.41, 5.31], [3.63, 1.7, 5.9], [10.72, 4.71, 7.21], [1.45, 8.12, 6.28], [5.99, 8.2, 4.55], [4.27, 7.15, 7.24], [10.23, 4.62, 1.88], [6.01, 2.85, 4.7], [4.3, 5.72, 9.85], [3.36, 1.12, 2.65], [1.8, 8.79, 0.8], [8.28, 4.15, 4.49], [3.19, 2.69, 9.71], [3.5, 6.96, 4.24], [7.19, 8.22, 10.04]], "Sn": [[8.49, 8.16, 8.51], [0.82, 4.27, 0.35], [10.52, 7.7, 5.5], [7.64, 7.97, 3.36], [7.48, 1.73, 5.48], [7.31, 2.17, 0.69], [6.49, 4.43, 3.51], [1.93, 1.32, 8.99], [7.55, 0.65, 8.57], [0.53, 9.21, 10.12], [10.26, 10.45, 3.8], [4.83, 0.29, 6.66]]}}, "density": {"method": "The volume that VASP's r²SCAN+rVV10 gave after the learned potential's quench.", "known_error": "It was 4% from the measured density (root mean square) in 45 oxide glasses and dense films.", "g_per_cm3": 6.75}, "thermal_conductivity": {"method": "Calculated by the harmonic theory of Allen and Feldman, in r²SCAN+rVV10 without spin, by our plane-wave PAW DFT code. That relaxed the cell's atoms again at its volume, to 0.003 eV/Å, and found its force constants by perturbation theory, at 500 eV and Γ. They were interpolated to 4×4×4 wavevectors, with the long-ranged forces of the Born charges. A mode's diffusivity sums its couplings to the others by the heat flux, and we gave that sum's delta function a Gaussian's standard deviation of 1 meV, which is four spacings of the lower half of the modes. The modes have Bose–Einstein statistics, and the structure is frozen at every temperature. Anharmonicity, the long free paths of sound waves, any electrons' heat and a film's interfaces are left out.", "known_error": "It usually reads low, and it failed its check on films. For about 55 bulk oxide glasses at room temperature, it gave a median 0.8 of the measured value, and 0.65 to 1.1 for eight in ten. About a quarter of those were measured as diffusivities, which we multiplied by our own heat capacities. For 19 oxide and nitride films the median was 0.8 too, but that range was 0.5 to 1.6, and it predicted the changes between one laboratory's films no better than assuming none. In–Zn and In–Ga–Zn oxides read 0.45 to 0.75, and no oxide of Hf or Zr could be checked. Other temperatures are nearly unchecked, and the cold values can be much lower still, as Si₃N₄'s was at 100 K.", "at_300_k_w_per_m_k": 0.851, "along_x_y_and_z_at_300_k_w_per_m_k": [0.903, 0.786, 0.864], "by_temperature_w_per_m_k": {"100 K": 0.464, "150 K": 0.617, "200 K": 0.725, "250 K": 0.799, "300 K": 0.851, "400 K": 0.914, "500 K": 0.948, "600 K": 0.968}}, "dielectric_response": {"method": "Perturbation theory in r²SCAN+rVV10 by our DFT code, on a shifted 2×2×2 mesh, with the ions' part from the harmonic modes at Γ. One soft mode can dominate that part in a cell.", "known_error": "These weren't themselves checked against measurements. In 356 oxide cells both constants were a median 2% above those of a method in VASP, whose static constant erred by about 25% against measured oxides. That one was 1.6 to 1.8 times too high for five of nine films with much La or Zr, and only 0.4 to 0.6 of the four highest measured constants, those of Nb₂O₅, SrTa₂O₆, LaLuO₃ and a bismuth borate.", "electronic_dielectric_constant": 4.35, "static_dielectric_constant": 16.5, "mean_born_charges_e": {"Ga": 3.11, "In": 3.35, "O": -2.12, "Sn": 3.98}}, "run_times": ["r²SCAN+rVV10 relaxation, perturbation theory with a field and Allen–Feldman sums in our DFT code (101 atoms): 642 s on 16 vCPUs (AMD EPYC)."]}